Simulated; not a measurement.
{"formula": "NbO(PO4)", "space_group": "Pnma", "property": "elastic stiffness", "method": {"name": "r²SCAN, from the stresses under strains of about 1% with the atoms relaxed, at 0 K", "program": "dft", "known_error": "In our tests of r²SCAN on semiconductors and insulators without moments, the bulk modulus was typically 6% from the measured one (167 crystals), and the shear modulus 4%, mostly too high (57)."}, "notes": ["The constants are the independent ones, in Voigt's notation, with x along a and y in the plane of a and b.", "The first three moduli are a polycrystal's, as Hill's means of Reuss's and Voigt's bounds, and they give the sound speeds and the Debye temperature. The hydrostatic bulk modulus is a single crystal's, in the limit of zero pressure. The minimum conductivity is Cahill's estimate of what vibrations alone would carry in the same solid fully disordered, at high temperature, and isn't the crystal's.", "An elastically stable crystal can still have unstable vibrations.", "The remaining notes are on the crystal's structure and ground state.", "The gap in r²SCAN is typically 20 to 30% too narrow, by our tests."], "values": {"bulk_modulus_GPa": 150, "shear_modulus_GPa": 60.1, "young_modulus_GPa": 159, "poisson_ratio": 0.32, "elastically_stable": true, "elastic_constants_GPa": {"C11": 264, "C12": 99.0, "C13": 121, "C22": 228, "C23": 109, "C33": 210, "C44": 79.7, "C55": 59.0, "C66": 45.0}, "density_g_per_cm3": 3.31, "hydrostatic_bulk_modulus_GPa": 150, "bulk_modulus_bounds_GPa": [150, 151], "shear_modulus_bounds_GPa": [58.6, 61.5], "universal_anisotropy_index": 0.26, "bulk_over_shear_modulus": 2.5, "young_moduli_along_x_y_z_GPa": [187, 164, 133], "linear_compressibilities_along_x_y_z_per_TPa": [1.73, 2.44, 2.5], "longitudinal_sound_speed_km_per_s": 8.35, "transverse_sound_speed_km_per_s": 4.26, "mean_sound_speed_km_per_s": 4.78, "debye_temperature_K": 581, "minimum_lattice_thermal_conductivity_W_per_m_K": 1.6}, "structure": {"cell": {"a": 11.337, "b": 5.373, "c": 6.725}, "sites": [["Nb", "4c", 0.0624, 0.25, 0.1679], ["P", "4c", 0.3461, 0.25, 0.9726], ["O", "4a", 0, 0, 0], ["O", "4c", 0.2148, 0.25, 0.0286], ["O", "4c", 0.4179, 0.25, 0.1659], ["O", "8d", 0.1273, 0.5158, 0.3537]], "relaxed_in": "r²SCAN", "starting_structure": "a measured one from the Crystallography Open Database"}, "ground_state": {"method": "r²SCAN", "program": "dft", "energy_above_hull_meV_per_atom": 0, "magnetic_order": "none"}, "run_times": {"this_property": ["r²SCAN relaxation in a fixed cell for the elastic constants, 7 runs (28 atoms, 48 k-points): from 28 s (4 steps) to 93 s (7 steps) on 4 vCPUs, summing to 8.5 min."]}}